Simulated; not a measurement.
{"formula": "Pb2(BO3)Br", "space_group": "P321", "property": "dielectric response", "method": {"name": "r²SCAN perturbation theory, at 0 K", "program": "dft", "known_error": "In our tests of r²SCAN on salts of Pb or Bi, without spin–orbit coupling, the static permittivity was typically 17% from the measured one and up to 68% (12 crystals), and no electronic permittivity under 10 was compared with a measurement."}, "notes": ["The indices and the reflectance, at normal incidence, hold well below the gap and above the vibrations, and the polarisability is by Clausius and Mossotti's relation. A single permittivity is a mean over directions, and the single index and the reflectance follow from the mean electronic permittivity. The principal indices are listed lowest first, and the birefringence is their spread.", "Tensors have x along a and y in the plane of a and b, and a Born tensor is that of the atom at its site's listed position, with a row for each direction of the field.", "The listed frequencies are harmonic, at Γ and transverse, with each degenerate set given once. Stability away from Γ wasn't calculated.", "The static permittivity is for a cell that keeps its shape, so it leaves out any part from a piezoelectric strain.", "The remaining notes are on the crystal's structure and ground state.", "The gap in r²SCAN is typically 20 to 30% too narrow, by our tests.", "With spin–orbit coupling a gap in r²SCAN is usually too narrow, so it needn't be nearer the real one than the gap without."], "structure": {"cell": {"a": 4.99, "c": 6.79}, "sites": [["Pb", "2d", "1/3", "2/3", 0.21], ["B", "1a", 0, 0, 0], ["O", "3e", 0.7238, 0, 0], ["Br", "1b", 0, 0, 0.5]], "relaxed_in": "r²SCAN", "starting_structure": "a calculated one from the Open Quantum Materials Database"}, "values": {"static_permittivity": 12.1, "electronic_permittivity": 4.0, "ionic_permittivity": 8.1, "refractive_index": 2.0, "principal_refractive_indices": [1.995, 2.001, 2.001], "birefringence": 0.006, "reflectance_below_the_gap": 0.111, "electronic_polarisability_Å3_per_formula_unit": 17.5, "static_permittivity_tensor": [[10.9, 0, 0], [0, 10.9, 0], [0, 0, 14.5]], "electronic_permittivity_tensor": [[4.0, 0, 0], [0, 4.0, 0], [0, 0, 3.98]], "born_charges_e": [{"site": "Pb", "mean": 3.03, "tensor": [[2.89, -0.09, 0], [0.09, 2.89, 0], [0, 0, 3.31]]}, {"site": "B", "mean": 2.24, "tensor": [[3.02, 0, 0], [0, 3.02, 0], [0, 0, 0.66]]}, {"site": "O", "mean": -2.21, "tensor": [[-2.9, 0, 0], [0, -1.9, 1.12], [0, 0.9, -1.83]]}, {"site": "Br", "mean": -1.66, "tensor": [[-1.59, 0, 0], [0, -1.59, 0], [0, 0, -1.8]]}], "infrared_active_frequencies_cm-1": [62, 66, 73, 144, 172, 308, 359, 603, 708, 1216], "permittivity_that_each_adds": [1.62, 2.99, 0.72, 1.03, 0.05, 0.95, 0.38, 0.04, 0.09, 0.24], "other_optical_frequencies_cm-1": [134, 920], "highest_polar_longitudinal_frequency_cm-1": 1272}, "ground_state": {"method": "r²SCAN", "program": "dft", "energy_above_hull_meV_per_atom": 0, "magnetic_order": "none"}, "notes_on_the_results": {"notes": ["Of the 8.10 that the ions add to the mean permittivity, 2.99 comes from the vibration at 66 cm⁻¹ (kinetic energy 81% Br and 18% Pb), 1.62 from that at 62 cm⁻¹ (77% Br and 15% Pb) and 1.03 from that at 144 cm⁻¹ (74% O and 21% Pb). The polar vibrations' mean frequency, weighted by what each adds and taken over inverse squares, is 79 cm⁻¹.", "The lowest optical vibration's kinetic energy is 77% Br and 15% Pb, and the highest one's 75% B and 25% O."]}, "run_times": {"this_property": ["r²SCAN DFPT Γ-point phonons, permittivity and Born charges with their ground state (7 atoms, 100 k-points, 144-point k-mesh for the field's response in a reduced basis): 2.4 min on 16 vCPUs (AMD EPYC)."]}}